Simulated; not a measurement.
{"formula": "ScCrAs2", "space_group": "R-3m", "property": "magnetocrystalline anisotropy and orbital moments", "method": {"name": "r²SCAN with spin–orbit coupling, in the projected form, by second variation, summed by tetrahedra", "program": "dft", "known_error": "On 20 ferromagnetic metals in our tests, given their measured structures and orders, it had the measured easy direction for 16 and the anisotropy constant within a factor of two for 10, but another order can reverse its sign. r²SCAN has no unique form for spins that can tilt. On 60 random magnets with small cells, in the DFT code but with smearing, older PAW data and coarser k-meshes, the spin–orbit part in its multicollinear form, which we trust less, differed from the projected form's by a median of 21%, and had the other sign for 6. In the projected form, second variation came within 10% of self-consistent runs for 56 of the 58 of those that had both."}, "notes": ["The anisotropy is for 0 K, and includes the dipolar energy. We haven't tested the orbital moments against measurements.", "The remaining notes are on the crystal's structure and ground state.", "r²SCAN puts the magnetic metals Cr, Fe and Co too low in energy beside many of their compounds, so one that has been made can seem unstable, most of all where that element is among its competing phases.", "r²SCAN can give a metal moments that are too large, or that the real one lacks, and can choose the wrong order."], "caution": "Some of these results are doubtful; see the notes after them.", "structure": {"cell": {"a": 3.796, "c": 17.776}, "sites": [["Sc", "3a", 0, 0, 0], ["Cr", "3b", 0, 0, 0.5], ["As", "6c", 0, 0, 0.2424]], "relaxed_in": "r²SCAN", "starting_structure": "a calculated one from the Alexandria database"}, "values": {"anisotropy_constant_MJ_per_m3": -0.0047, "anisotropy_energy_meV_per_magnetic_atom": -0.0022, "easy_plane_at_right_angles_to": "c", "direction_is_clear_of_the_k_point_error": false, "spin_magnetisation_T": 0.46, "orbital_moments_μB": {"spins along c": {"Sc": -0.002, "Cr": 0.001, "As": 0.002}, "spins along a": {"Sc": -0.005, "Cr": -0.004, "As": 0.002}}}, "ground_state": {"method": "r²SCAN", "program": "dft", "energy_above_hull_meV_per_atom": 62, "magnetic_order": "ferromagnetic"}, "notes_on_the_results": {"notes": ["Spin–orbit coupling is added to the collinear state by second variation. In r²SCAN the spin moments within atomic spheres are Sc −0.06, Cr 2.95, As −0.09 μB.", "The spins come out lying in the plane at right angles to c. Along c they cost 0.0022 meV per magnetic atom more, so K = −0.005 MJ/m³, to within about 0.051 from the k-points and how they are summed. K is too near its error, so which direction is easier isn't settled.", "In meV per magnetic atom, the energy along a less that along c is made of +0.067 from spin–orbit coupling in second variation with smearing, −0.032 from removing the smearing and −0.036 from the dipolar fields between the atoms (without a sample's shape). Half the change in each element's spin–orbit energy is Sc +0.000, Cr −0.041, As +0.101. That splits what two elements cause together equally between them, and would add up to the first part if second order were exact.", "Orbital moments are means over a site's atoms, projected on orthogonalised (Löwdin) atomic orbitals, in second variation, and positive where parallel to the atom's spin.", "The anisotropy field 2|K|/M would be 0.0257 T, but no field, magnetic hardness or energy product is given as a value, since K's sign isn't settled.", "The dipolar part is summed over the spin density of the run without spin–orbit coupling. It leaves out each atom's field on itself, taking an atom to be all the points that lie nearest to it. With touching spheres as the atoms, it would be −0.0348 meV per magnetic atom, in place of −0.0364.", "In its projected form, r²SCAN sees the spin density only along the direction that is being tested, so a tilt of the spins away from that direction has no exchange field.", "The finest k-mesh has 4,000 points. The directions' energies are summed on it by tetrahedra, which have no smearing but converge more slowly with the k-mesh. The density, the spin and orbital moments and the elements' shares have a Gaussian smearing of 0.1 eV. The PAW data and the cutoff, of 528 eV, are the defaults of the DFT code."]}, "run_times": {"this_property": ["r²SCAN single point (4 atoms, 500 k-points, spin-polarised): 8 s on 4 vCPUs (Intel Xeon).", "NumPy and SciPy, dipolar sum over the spin density: 1 s on 4 vCPUs (Intel Xeon).", "r²SCAN single point with force-theorem magnetic anisotropy, continued from the converged state (4 atoms, 500 k-points, 4,000-point k-mesh for the non-self-consistent bands, spin-polarised): 54 s on 4 vCPUs (Intel Xeon).", "Together these used 4.2 vCPU-minutes."]}}